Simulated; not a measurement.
{"formula": "LiAg5Cl6", "space_group": "C2/m", "property": "spin–orbit splittings at the band edges", "method": {"name": "r²SCAN with spin–orbit coupling", "program": "dft", "known_error": "In our tests on 11 semiconductors with no atom heavier than tellurium, r²SCAN's split-off energies were typically 5% under the measured ones (in Carrier and Wei, arXiv:cond-mat/0403409), while its gaps are usually too narrow, and its spin splittings have had only one test against measurement (Sakano et al., arXiv:1205.3005)."}, "notes": ["The bands, and so the gap, were made self-consistent with spin–orbit coupling, with no atom moved.", "The crystal has an inversion, which with time reversal keeps every level twofold, so no band's spins are split.", "Coordinates of k are in the reciprocal axes of the conventional cell.", "The remaining notes are on the crystal's structure and ground state.", "r²SCAN puts Cu's and Ag's filled d levels too high, so such a compound's gap is typically 1 to 2 eV too narrow, and can close."], "values": {"r²SCAN_gap_without_the_coupling_eV": 1.78, "r²SCAN_gap_with_the_coupling_eV": 1.75, "valence_top_at": "near k = (0.42, 0, −0.6)", "conduction_bottom_at": "Γ", "valence_spin_splitting_meV": 0, "valence_spin_splitting_coefficient_α_eV_Å": 0, "conduction_spin_splitting_meV": 0, "conduction_spin_splitting_coefficient_α_eV_Å": 0}, "structure": {"cell": {"a": 6.746, "b": 11.673, "c": 6.709, "beta": 109.71}, "sites": [["Li", "2a", 0, 0, 0], ["Ag", "2d", 0, 0.5, 0.5], ["Ag", "4g", 0, 0.3333, 0], ["Ag", "4h", 0, 0.1688, 0.5], ["Cl", "4i", 0.2386, 0, 0.7632], ["Cl", "8j", 0.2412, 0.1603, 0.2458]], "relaxed_in": "r²SCAN", "starting_structure": "a calculated one from the Alexandria database"}, "ground_state": {"method": "r²SCAN", "program": "dft", "energy_above_hull_meV_per_atom": 11, "magnetic_order": "none"}, "notes_on_the_results": {"notes": ["Without the coupling, neither edge is a threefold level that lies clear of the other bands, so no split-off energy is given."]}, "run_times": {"this_property": ["r²SCAN+SOC single point with band energies (12 atoms, 36 k-points, with a search for the band edges over many further k-points): 17 s on 16 vCPUs (Intel Xeon)."]}}